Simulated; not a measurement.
{"formula": "LiTlPb2Br6", "space_group": "R3", "property": "electric field gradients and quadrupole couplings", "method": {"name": "r²SCAN+rVV10", "program": "dft", "known_error": "In our tests on 74 crystals, 83 quadrupole couplings of various elements lay typically 10% from the measured ones, and within 25% four times in five, though small ones can be far off."}, "notes": ["The gradients are for atoms at rest. Vzz is the tensor's principal value of largest size. A coupling is the size of eQVzz/h, for the isotope's tabulated quadrupole moment Q (Stone, IAEA, INDC(NDS)-0833, 2021). A site's number counts its element's sites in the structure's order.", "Spin–orbit coupling is left out, which can move the gradients at and beside Tl and Pb. In our tests it moved some heavy elements' by next to nothing, and Bi's in Bi₂Se₃ by over half.", "We haven't compared a gradient at Tl, Pb1 and Pb2 with measurement, so the known error doesn't cover it.", "The remaining notes are on the crystal's structure and ground state.", "Without spin–orbit coupling, the gap in r²SCAN+rVV10 of a halide of Tl or Pb is typically about 10% too narrow.", "With spin–orbit coupling a gap in r²SCAN+rVV10 is usually too narrow, so it needn't be nearer the real one than the gap without."], "caution": "Some of these results are doubtful; see the notes after them.", "structure": {"cell": {"a": 7.527, "c": 20.525}, "sites": [["Li", "3a", 0, 0, 0], ["Tl", "3a", 0, 0, 0.4845], ["Pb", "3a", 0, 0, 0.1924], ["Pb", "3a", 0, 0, 0.678], ["Br", "9b", 0.0268, 0.3501, 0.5944], ["Br", "9b", 0.064, 0.7004, 0.7534]], "relaxed_in": "r²SCAN+rVV10", "starting_structure": "a calculated one from the Alexandria database"}, "values": {"sites": {"Li": {"Vzz_1e21_V_per_m2": 0.0}, "Tl": {"Vzz_1e21_V_per_m2": 4.34, "asymmetry": 0.0}, "Pb1": {"Vzz_1e21_V_per_m2": 0.77, "asymmetry": 0.0}, "Pb2": {"Vzz_1e21_V_per_m2": 2.61, "asymmetry": 0.0}, "Br1": {"Vzz_1e21_V_per_m2": -11.7, "asymmetry": 0.99, "isotope": "79Br", "quadrupole_coupling_size_MHz": 87.5, "highest_NQR_line_MHz": 50.4}, "Br2": {"Vzz_1e21_V_per_m2": 15.7, "asymmetry": 0.32, "Vzz_axis": "at 86° to its shortest bond (to Li)", "isotope": "79Br", "quadrupole_coupling_size_MHz": 117, "highest_NQR_line_MHz": 59.5}}}, "ground_state": {"method": "r²SCAN+rVV10", "program": "dft", "energy_above_hull_meV_per_atom": 73, "magnetic_order": "none"}, "notes_on_the_results": {"notes": ["By Löwdin's projections, Br1's p orbital along the axis of Vzz holds 1.89 electrons, and the two across it 1.78 each on average; Br2's p orbital along the axis of Vzz holds 1.69 electrons, and the two across it 1.87 each on average. These counts move charge from anions to cations, so they compare only between sites with like neighbours, and to about 0.03 electron. In our tests an imbalance of under 0.2 electron followed the gradient poorly.", "At Li, Vzz is under 0.005 in size, and is counted as zero.", "Where the asymmetry is near 1, Vzz's sign and axis say little."]}, "run_times": {"this_property": ["r²SCAN+rVV10 single point with electric field gradients (10 atoms, 5×5×5 k-mesh): 51 s on 4 vCPUs (Intel Xeon).", "r²SCAN+rVV10 single point (10 atoms, 5×5×5 k-mesh): 54 s on 4 vCPUs (Intel Xeon).", "Together these used 7.0 vCPU-minutes."]}}